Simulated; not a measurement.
{"subject": "Diffusion of one Y adatom on monolayer 1T-SnS₂", "series": ["Adatoms on monolayer 1T-SnS₂, in which the adatom changes", "Y adatoms on free-standing monolayers, in which the monolayer changes"], "substrate": "The cell has Sn₁₆S₃₂ and one adatom, in 14.62 × 14.62 Å at 60°, and is 18.4 Å high. The sheet is free-standing, with no atom held, and its unstrained r²SCAN+rVV10 lattice constant is 3.655 Å. The clean slab was relaxed in each semilocal method, also from one random shake, which found nothing lower by over 0.02 eV.", "method": {"r²SCAN+rVV10": "Plane-wave PAW in the DFT code, with a cutoff of 450 eV (the middle of a smooth one), 2 × 2 k-points centred on Γ, Gaussian smearing of 0.01 eV extrapolated to zero, and a dipole correction. Spin is collinear, with a free moment. Each site and saddle is converged to 0.03 eV/Å on DFT's own forces, and each saddle's DFT curvature along its path is negative or nearly zero, unless a doubt says otherwise. Forces had an SCF tolerance of 1e-6 eV an atom, which is looser than the default. Each energy had the default, and the program's search for lower electronic states.", "rev-vdW-DF2": "Converged in the same way at its own lattice constant (+0.8%), with a cutoff of 420 eV. Its points began at r²SCAN+rVV10's, and it had no search of its own for other sites or paths.", "PBEsol": "Converged in the same way at its own lattice constant (-0.3%), with a cutoff of 420 eV. r²SCAN+rVV10's points didn't give its barriers, so it had a search of its own, from those paths.", "HSE06+D3(BJ)": "Single points on r²SCAN+rVV10's structures, at 420 eV, with the search for lower electronic states. D3 has its published weights, under which its coefficients can jump along a path, so the barriers are HSE06's without it. Only each route's highest saddle was repeated.", "search": "The learned potential PET-MAD-S v1.6.0 and then PET-OMat-S v1.0.0, corrected to this case's 39 r²SCAN+rVV10 points, proposed the structures. From 8 unlike places it found 3 sites and traced 3 paths between sites. Exchange with the surface's atoms isn't covered. Every energy here is DFT's, but which sites a saddle joins, and the stability of each point in other directions, rest on that corrected potential.", "left_out": "The energies have no zero-point or thermal part, and no spin–orbit coupling. The cell is neutral, and the surface has no defects but those named."}, "known_errors": ["Against 87 measured barriers on flat faces, mostly of metals, r²SCAN+rVV10's median error is 26% (0.08 eV), more often too high than too low, which misses our mark of 20%. Between cases that share an adatom or a substrate and differ by over 0.1 eV, it has the right order in 169 of 186 pairs, with a mean error of 47% of the mean difference. The measurements have errors too, and those of different laboratories sometimes differ severalfold. Only 9 of them aren't on metals (Ge(001), Si(001), TiO2(110), graphene), and there the median error is 31% (0.09 eV), or 26% in PBEsol.", "Against 26 measured adsorption energies of metal atoms, nearly all on metals, r²SCAN+rVV10's median error is 26% (0.53 eV; always guessing the measured median gives 15%), and it binds too strongly in 21. That misses our mark of 10%.", "A harder search from other starts, begun on another potential, was made for 10 random cases of this sort. It changed 1 of 8 barriers by over 0.03 eV (+0.03 eV), and 1 more had a value in only one of the searches. Rearranged structures are only met by chance, and it met one over 0.1 eV below the usual search's lowest in none of those cases. In one its lowest site was 0.4 eV (15%) higher.", "In 5 random cases on sheets, a wider cell changed barriers by a mean of 0.01 eV (2% of their mean size) and at most 0.02 eV, and adsorption energies by a mean of 0.03 eV (1% of their mean size) and at most 0.08 eV. In 1 case the larger cell gave no barrier."], "meanings": "An adsorption energy is from the clean slab and the free atom, and is negative where the atom binds. A barrier for hopping is the highest saddle on the lowest route that was found from the adatom's lowest site to a copy of it, less that site's energy. A structure counts as rearranged, and not as a site, if an atom of the slab has left its place, or if the adatom lies over 2 Å below where it would touch the slab from above (by covalent radii).", "doubts": ["Some of these results are doubtful; see the notes after them."], "energies_eV": {"barrier for hopping, in the easiest direction": {"r²SCAN+rVV10": 1.026, "rev-vdW-DF2": 1.091, "PBEsol": 1.033, "HSE06": 0.878}, "adsorption energy": {"r²SCAN+rVV10": -6.008, "rev-vdW-DF2": -6.236, "PBEsol": -6.363, "HSE06+D3(BJ)": -6.035}}, "agreement_between_methods": ["The barrier for hopping spans 0.213 eV among these 4 methods, or 21% of their mean size.", "The adsorption energy spans 0.355 eV among these 4 methods, or 6% of their mean size.", "They agree on the sign of each energy that more than one of them gives."], "rates_per_second": {"about": "At 25, 100, 250 and 400 °C, for crossing one copy of that saddle from the site that its barrier counts from, by transition-state theory with no tunnelling or recrossing. The prefactors haven't been checked against measurements, and an error of 0.1 eV in a barrier changes a rate 49-fold at 25 °C and 5.6-fold at 400 °C.", "hopping, in the easiest direction": {"prefactor": "6.2e12, 7.8e12, 1.1e13, 1.4e13 (assumed to be kT/h, so these rates may be tenfold off or more)", "r²SCAN+rVV10": "2.8e-5, 1.1e-1, 1.4e3, 2.9e5", "rev-vdW-DF2": "2.2e-6, 1.4e-2, 3.4e2, 9.5e4", "PBEsol": "2.1e-5, 8.7e-2, 1.2e3, 2.6e5", "HSE06": "9.0e-3, 1.1e1, 3.8e4, 3.7e6", "fastest_over_slowest": "4.0e3, 7.5e2, 1.1e2, 39"}}, "routes_in_r²SCAN+rVV10": {"barrier for hopping, in the easiest direction": "Routes of this height span the whole plane. On the corrected potential one of them has 3 moves, of 1.8, 0.4 and 1.8 Å, and advances by (1.8, -3.2) Å."}, "sites_and_saddles_in_r²SCAN+rVV10": {"lowest site": {"place": "the site above Sn", "nearest_neighbours_A": "3 S at 2.57, 1 Sn at 2.91", "height_over_the_clean_slab's_outermost_atom_A": 0.95, "most_displaced_atom_of_the_slab": "Sn, by 0.49 Å", "adatom's_Bader_charge_e": 1.84, "adatom's_Hirshfeld_moment_muB": 0.0, "atoms_around_the_adatom_A": "Y 0.00 0.00 0.00; S 0.00 -2.46 -0.72; S -2.13 1.23 -0.72; S 2.13 1.23 -0.72; Sn 0.00 0.00 -2.91; S -3.65 -2.11 -0.93; S 0.00 4.22 -0.93; S 3.65 -2.11 -0.93"}, "saddle of the hop": {"energy_over_the_lowest_site_eV": 1.026, "nearest_neighbours_A": "1 S at 2.49, 1 S at 2.54, 1 S at 2.67, 1 Sn at 2.98", "height_over_the_clean_slab's_outermost_atom_A": 0.97, "most_displaced_atom_of_the_slab": "S, by 0.79 Å", "adatom's_Bader_charge_e": 1.87, "adatom's_Hirshfeld_moment_muB": 0.01, "cell's_moment_muB": 0.5, "highest_filled_and_lowest_empty_level_at_the_sampled_k_points_from_the_vacuum_eV": {"HSE06+D3(BJ)": [-4.72, -4.33]}, "adatom's_rough_share_of_the_motion_along_the_path": 0.3, "atoms_around_the_adatom_A": "Y 0.00 0.00 0.00; S -1.59 -1.85 -0.49; S 0.93 2.24 -0.76; S 2.28 -1.11 -0.83; Sn -1.28 0.78 -2.58; Sn 0.49 -2.38 -2.56; Sn 2.40 0.87 -2.52; S -3.22 1.92 -0.82; S 0.70 -0.17 -4.06"}, "other site 1": {"energy_over_the_lowest_site_eV": 1.008, "nearest_neighbours_A": "1 S at 2.49, 1 S at 2.57, 1 S at 2.62, 1 Sn at 2.98, 1 Sn at 3.27", "height_over_the_clean_slab's_outermost_atom_A": 0.84, "most_displaced_atom_of_the_slab": "S, by 0.92 Å, with its neighbours 1 Y at 2.49 Å", "adatom's_Bader_charge_e": 1.86, "adatom's_Hirshfeld_moment_muB": 0.05, "cell's_moment_muB": 1.0, "highest_filled_and_lowest_empty_level_at_the_sampled_k_points_from_the_vacuum_eV": {"r²SCAN+rVV10": [-5.06, -4.8]}, "atoms_around_the_adatom_A": "Y 0.00 0.00 0.00; S 1.90 -1.60 -0.21; S -0.76 2.37 -0.63; S -2.35 -0.93 -0.71; Sn 1.52 1.00 -2.36; Sn -0.32 -2.15 -2.44; Sn -2.27 1.10 -2.42; S -0.55 0.03 -3.90; S 3.42 2.15 -0.74"}}, "in_the_other_searches": {"PBEsol": {"lowest site": {"place": "the site above Sn", "nearest_neighbours_A": "3 S at 2.55, 1 Sn at 2.90", "size_of_the_adatom's_moment_muB": 0.0}, "saddle of the easiest hop": {"nearest_neighbours_A": "1 S at 2.50, 2 S at 2.55, 2 Sn at 3.00, 1 Sn at 3.27", "size_of_the_adatom's_moment_muB": 0.0}}}, "clean_surface": {"band_edges_on_a_Γ_centred_3x3_mesh_from_the_vacuum_eV": {"r²SCAN+rVV10": [-7.12, -5.16], "HSE06+D3(BJ)": [-7.41, -4.94]}, "the_same_at_the_k_points_of_the_adatom's_runs,_which_can_miss_the_edges": {"r²SCAN+rVV10": [-7.12, -5.16], "HSE06+D3(BJ)": [-7.41, -4.94]}}, "free_atom": {"moment_muB": {"r²SCAN+rVV10": 1.0, "rev-vdW-DF2": 1.0, "PBEsol": 1.0, "HSE06+D3(BJ)": 1.0}}, "notes_on_the_results": {"doubts": ["The search in r²SCAN+rVV10 ended with a site or path that DFT hadn't converged and that might change a barrier.", "In r²SCAN+rVV10 the lowest site and saddle of the hop have partly filled or nearly touching levels, so the energy and moment there may depend on the cell and the k-mesh, and no polaron was sought.", "For the lowest site, the program warned in HSE06+D3(BJ) of excitonic instability.", "In HSE06+D3(BJ) the lowest site has partly filled or nearly touching levels, so the energy and moment there may depend on the cell and the k-mesh, and no polaron was sought."]}, "run_times": ["r²SCAN+rVV10 scan of a sheet's lattice constant in the DFT code (3 atoms): 14 s on 8 vCPUs (AMD EPYC).", "r²SCAN+rVV10 relaxation of a clean slab (48 atoms): 58 s on 16 vCPUs (AMD EPYC).", "search for sites and paths on the learned potential PET-MAD-S v1.6.0 (49 atoms): 70 s on 8 vCPUs (Intel Xeon).", "r²SCAN+rVV10 single points that steer the search in the DFT code, 6 runs (49 atoms): 9 to 17 s each on one H100.", "search for sites and paths on the learned potential PET-OMat-S v1.0.0, corrected to the DFT points so far, 8 runs (49 atoms): 78 to 484 s each on 8 vCPUs (AMD EPYC, Intel Xeon).", "r²SCAN+rVV10 points that settle a minimum, and its search for lower states, in the DFT code, 2 runs (49 atoms): 27 to 39 s each on one H100.", "r²SCAN+rVV10 points that settle a saddle, and its search for lower states, in the DFT code, 3 runs (49 atoms): 36 to 112 s each on one H100.", "r²SCAN+rVV10 single point of a clean slab, with the search for lower states, in the DFT code (48 atoms): 44 s on 16 vCPUs (AMD EPYC).", "r²SCAN+rVV10 states of a free atom in the DFT code (1 atoms): 132 s on 8 vCPUs (Intel Xeon).", "r²SCAN+rVV10 single point of a clean slab, for its band edges, in the DFT code (48 atoms): 8 s on one H200.", "rev-vdW-DF2 scan of a sheet's lattice constant in the DFT code (3 atoms): 21 s on 8 vCPUs (AMD EPYC).", "rev-vdW-DF2 relaxation of a clean slab, 2 runs (48 atoms): 14 to 67 s each on 16 vCPUs (AMD EPYC).", "rev-vdW-DF2 single point of a clean slab, with the search for lower states, in the DFT code (48 atoms): 38 s on 16 vCPUs (AMD EPYC).", "rev-vdW-DF2 states of a free atom in the DFT code (1 atoms): 65 s on 8 vCPUs (Intel Xeon).", "rev-vdW-DF2 points that settle a minimum, and its search for lower states, in the DFT code (49 atoms): 19 s on one H100.", "rev-vdW-DF2 points that settle a saddle, and its search for lower states, in the DFT code (49 atoms): 80 s on one H100.", "PBEsol scan of a sheet's lattice constant in the DFT code (3 atoms): 15 s on 8 vCPUs (AMD EPYC).", "PBEsol relaxation of a clean slab, 2 runs (48 atoms): 8 to 37 s each on 16 vCPUs (AMD EPYC).", "PBEsol single point of a clean slab, with the search for lower states, in the DFT code (48 atoms): 32 s on 16 vCPUs (AMD EPYC).", "PBEsol states of a free atom in the DFT code (1 atoms): 35 s on 8 vCPUs (Intel Xeon).", "PBEsol points that settle a minimum, and its search for lower states, in the DFT code, 2 runs (49 atoms): 25 to 42 s each on one H100.", "PBEsol points that settle a saddle, and its search for lower states, in the DFT code (49 atoms): 40 s on one H100.", "PBEsol single points that steer the search in the DFT code, 4 runs (49 atoms): 10 to 12 s each on one H100.", "HSE06+D3(BJ) single point of a clean slab, with the search for lower states, in the DFT code (48 atoms): 22 s on one H200.", "HSE06+D3(BJ) states of a free atom in the DFT code (1 atoms): 163 s on 8 vCPUs (Intel Xeon).", "HSE06+D3(BJ) single point of a clean slab, for its band edges, in the DFT code (48 atoms): 8 s on one H200.", "HSE06+D3(BJ) single points, with the search for lower states, in the DFT code (49 atoms): 39 s on one H100."]}